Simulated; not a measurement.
{"formula": "Ca2CdO3", "space_group": "Immm", "property": "relaxed structure and formation energy", "method": {"name": "r²SCAN", "program": "dft", "known_error": "On oxides and halides in our tests, it missed measured formation enthalpies by 0.07 eV per atom and volumes by 1% on average. Its competing phases and elements may have used any of our builds. Put on one zero, their energies agreed within 0.13 meV per atom in nine of ten, but about one magnetic run in fifty ended in another state."}, "notes": ["A learned potential took the relaxation's first steps, and DFT finished it. No distortion of lower symmetry was looked for, except any that an order of spins or orbitals brings, so the crystal may be unstable against one.", "The hull is built from a list of measured and predicted phases of these elements, in the same method. Most of those were relaxed by a learned potential and then loosely by DFT, which in a few left the potential's cell as it was.", "A label such as O1 counts that element's sites, in the structure's order.", "The formation energy is relative to fcc Ca, hcp Cd and O₂ molecules.", "Our list of phases has no other structure of this formula, so none was compared.", "The gap in r²SCAN is typically 20 to 30% too narrow, by our tests."], "values": {"formation_energy_eV_per_atom": -2.579, "energy_above_hull_meV_per_atom": 0, "cohesive_energy_eV_per_atom": 4.87, "band_gap_eV": 2.73, "gap_is_direct": false, "least_direct_gap_eV": 3.2, "density_g_per_cm3": 4.94, "volume_Å3_per_atom": 13.48, "magnetic_order": "none", "dimensions_of_bonding": 3, "is_polar": false, "nearest_neighbours_Å": {"Ca–O": 2.37, "Cd–O": 2.38}, "neighbours": {"Ca": "6 O (2 at 2.37 and 4 at 2.38 Å) [CaO₆ octahedron]", "Cd": "6 O (2 at 2.38 and 4 at 2.39 Å) [CdO₆ octahedron]", "O1": "4 Ca at 2.37 Å and 2 Cd at 2.38 Å", "O2": "4 Ca at 2.38 Å and 2 Cd at 2.39 Å"}, "shortest_distances_of_other_pairs_Å": {"Ca–Ca": 3.31, "Ca–Cd": 3.36, "Cd–Cd": 3.38}, "lowest_mixture_of_other_formulas": [{"formula": "Ca3Cd2O5", "space_group": "C2/m", "share_of_atoms": 0.667, "formation_energy_eV_per_atom": -2.449, "structure_is_from": "OQMD"}, {"formula": "Ca4CdO5", "space_group": "I4/m", "share_of_atoms": 0.333, "formation_energy_eV_per_atom": -2.837, "structure_is_from": "OQMD"}], "energy_above_that_mixture_meV_per_atom": -1}, "structure": {"cell": {"a": 3.377, "b": 4.767, "c": 10.043}, "sites": [["Ca", "4i", 0, 0, 0.335], ["Cd", "2a", 0, 0, 0], ["O", "2d", 0.5, 0, 0.5], ["O", "4j", 0.5, 0, 0.1681]], "relaxed_in": "r²SCAN", "before_relaxation": {"source": "a calculated one from the Alexandria database", "space_group": "Immm", "cell": {"a": 3.419, "b": 4.82, "c": 10.159}, "sites": [["Ca", "4i", 0, 0, 0.335], ["Cd", "2a", 0, 0, 0], ["O", "2d", 0.5, 0, 0.5], ["O", "4j", 0.5, 0, 0.1695]]}}, "notes_on_the_results": {"notes": ["Through its 6 O, Ca shares edges with 7 Ca and 5 Cd, and corners with 4 Ca (Ca–O–Ca 178 to 180°) and 2 Cd. Through its 6 O, Cd shares edges with 10 Ca and 2 Cd, and corners with 4 Ca and 2 Cd (Cd–O–Cd 180°).", "The relaxed crystal is itself among the listed phases, one from Alexandria.", "No moments survive from a start with parallel spins.", "The band gap is indirect, from the zone-boundary point k = (0, 0.5, 0.5) to Γ. The least direct gap lies at a point near k = (0.04, 0, 0). Here k is in the reciprocal axes of the conventional cell."]}, "run_times": {"relaxation_and_ground_state": ["The learned potential PET-MAD, first guess at the structure, which DFT may not use (6 atoms): 14 s on 4 vCPUs (AMD EPYC).", "r²SCAN single point, 2 runs (6 atoms): 10 s (120 k-points, spin-polarised) and 11 s (480 k-points) on 4 vCPUs (Intel Xeon).", "r²SCAN relaxation (6 atoms, 120 k-points, 4 steps): 9 s on 4 vCPUs (Intel Xeon).", "r²SCAN single point with band energies, 4 runs (6 atoms, 120 k-points): from 5 s (bands at 9 k-points) to 11 s (bands at 111 k-points) on 4 vCPUs (Intel Xeon), summing to 30 s.", "Together these used 4.9 vCPU-minutes."]}}